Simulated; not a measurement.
{"formula": "CsBeCrS3", "space_group": "Cmcm", "property": "magnetic ordering temperature, exchange couplings and magnons", "method": {"name": "r²SCAN fit to collinear orders' energies, with a classical Monte Carlo", "program": "The DFT code and UppASD 6.0.2", "known_error": "On insulators in our tests, it came within a quarter of the measured ordering temperature for 8 of 17, and was mostly too high."}, "notes": ["These values belong to the calculated collinear order, which may well not be the real one, and another order would have others.", "The couplings are from the energies of collinear orders, with the relaxed crystal held. 12 runs were made, in cells of up to 24 atoms. The k-meshes have 20 to 40 points.", "The Curie–Weiss temperature is much rougher than an ordering temperature, and can have the wrong sign where couplings compete.", "A coupling's neighbours are the number of such pairs that an atom of its first site has, on average.", "With the same couplings, quantum spins S would have mean-field and Curie–Weiss temperatures (S + 1)/S times as large as these classical ones.", "For Cr, Mn, Fe and Ni, r²SCAN's couplings are about 1.2 to 2.2 times too strong (judging by Alaei et al., arXiv:2504.15764). Classical spins order too low, which partly hides that in the temperature.", "The remaining notes are on the crystal's structure and ground state.", "r²SCAN can choose the wrong magnetic order, or give one to a crystal that really has none."], "caution": "Some of these results are doubtful; see the notes after them.", "structure": {"cell": {"a": 3.611, "b": 15.368, "c": 9.458}, "sites": [["Cs", "4c", 0, 0.2594, 0.25], ["Be", "4c", 0, 0.5333, 0.25], ["Cr", "4a", 0, 0, 0], ["S", "4c", 0, 0.9531, 0.25], ["S", "8f", 0, 0.3997, 0.5593]], "relaxed_in": "r²SCAN", "starting_structure": "a calculated one from the Open Quantum Materials Database"}, "values": {"neel_temperature_K": 46, "mean_field_temperature_K": 126, "curie_weiss_temperature_K": 75, "model_keeps_the_order": true, "magnon_bandwidth_meV": 39, "fastest_magnon_speed_km_per_s": 5.3, "mean_spins_with_what_they_induce_μB": {"Cr": 3.0}, "chief_couplings": [{"pair": "Cr–Cr", "distance_Å": 3.61, "neighbours": 2, "spins": "parallel", "J_meV": 13.0}, {"pair": "Cr–Cr", "distance_Å": 4.73, "neighbours": 2, "spins": "opposed", "J_meV": -0.6}, {"pair": "Cr–Cr", "distance_Å": 5.95, "neighbours": 4, "spins": "opposed", "J_meV": -1.3}]}, "ground_state": {"method": "r²SCAN", "program": "dft", "energy_above_hull_meV_per_atom": 0, "magnetic_order": "antiferromagnetic"}, "notes_on_the_results": {"notes": ["They are fitted to E = −Σ J e·e over pairs of unit vectors, so a positive J favours parallel spins. There are 4 couplings, out to 7.9 Å, which take in those of longer bonds. Of the couplings, 1 is too small to tell from none, and taken as none. The fit has no separate term for one bond within that reach, at 7.22 Å, so its coupling is either missing or taken in by others. The model lacks a coupling between spins two steps apart along a row of neighbours, at 7.2 Å, which no order in a merely doubled cell can show. The fit misses the energies by 0.72 meV per spin, where those energies span 32 meV per spin. So large a misfit could hide weak couplings that matter, so the results are rough.", "All of one atom's couplings add up to: Cr +32.6 meV. In such a sum each counts as positive where it favours this order. In the model, parallel spins lie 6.6 meV per spin above this order, with the structure held.", "In the model this order is stable against every small turn, so no spiral, canting or other order lies lower. But the coupling that the model lacks, two steps along a row, can turn such an order into a spiral, and usually lowers the ordering temperature. So a spiral isn't ruled out for the crystal.", "In one direction its order has next to no stiffness, since its layers or chains are hardly coupled or since couplings cancel, and a lone layer or chain of such spins never quite orders. So the Monte Carlo's figure is only an estimate: the temperature at which the order spreads across the finite sample that was simulated, or across one of its layers. Whether and where the real crystal orders would depend on its anisotropy and on quantum fluctuations, which are left out.", "The magnons are from linear spin-wave theory without anisotropy. The long waves' speed in the slowest direction couldn't be settled.", "The remaining notes are on the crystal's structure and ground state.", "Without a U, the gap in r²SCAN of a compound with moments on an open d shell can be several times too narrow."]}, "run_times": {"this_property": ["r²SCAN single point, 7 runs (spin-polarised): from 9 s (12 atoms, 40 k-points) to 14 s (24 atoms, 20 k-points) on 4 vCPUs (AMD EPYC), summing to 84 s.", "r²SCAN single point, 5 runs (24 atoms, 20 k-points, spin-polarised): 11 to 15 s each on 16 vCPUs (Intel Xeon), summing to 70 s.", "UppASD, classical Heisenberg Monte Carlo temperature scan with the model's ground state and spin waves (2 spins and 8 couplings per cell, supercells of some thousands of spins): 15 s on 16 vCPUs (Intel Xeon).", "Together these used 28 vCPU-minutes."]}}